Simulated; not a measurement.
{"formula": "Sb2(SO4)3", "space_group": "R-3", "property": "band gap", "method": {"name": "HSE06, without phonons or spin–orbit coupling, but for the values that name the coupling", "program": "dft", "known_error": "In our tests on crystals other than halides to which it gave 4 to 6 eV, HSE06 missed 14 measured band gaps by 0.4 eV on average, nearly always too narrow, and 28 edges of absorption by as much, either way."}, "notes": ["The change that spin–orbit coupling makes to the gap is from HSE06 made self-consistent with it.", "Coordinates of k are in the reciprocal axes of the conventional cell."], "structure": {"cell": {"a": 9.461, "c": 20.737}, "sites": [["Sb", "6c", 0, 0, 0.1294], ["Sb", "6c", 0, 0, 0.3618], ["S", "18f", 0.0092, 0.2602, 0.2504], ["O", "18f", 0.0109, 0.7612, 0.0858], ["O", "18f", -0.008, 0.1757, 0.187], ["O", "18f", 0.0355, 0.5217, 0.0687], ["O", "18f", 0.0713, 0.8744, 0.6996]], "relaxed_in": "r²SCAN", "starting_structure": "a calculated one from the Alexandria database"}, "values": {"band_gap_eV": 5.79, "gap_type": "direct", "valence_top_at": "zone-boundary point k = (0, 0, 1.5)", "conduction_bottom_at": "zone-boundary point k = (0, 0, 1.5)", "least_direct_gap_eV": 5.79, "band_gap_with_spin_orbit_eV": 5.67, "gap_type_with_spin_orbit": "indirect, but nearly direct", "least_direct_gap_with_spin_orbit_eV": 5.68}, "ground_state": {"method": "r²SCAN", "program": "dft", "energy_above_hull_meV_per_atom": 21, "band_gap_eV": 4.92, "band_gap_with_spin_orbit_eV": 4.78, "magnetic_order": "none"}, "notes_on_the_results": {"notes": ["The remaining notes are on the crystal's structure and ground state.", "The crystal lies 21 meV per atom above another structure of this formula, one from OQMD in space group P2_1/c."]}, "run_times": {"this_property": ["HSE06 single point with band energies, 2 runs (34 atoms): 15 s (9 k-points, bands at 2 k-points) and 30 s (16 k-points, bands at 3 k-points) on 16 vCPUs.", "HSE06+SOC single point with band energies (34 atoms, 9 k-points, bands at 2 k-points): 3.5 min on 32 vCPUs (Intel Xeon).", "Together these used 2.0 vCPU-hours."]}}